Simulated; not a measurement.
{"formula": "Mn2(PO4)(P2O7)", "space_group": "P-1", "property": "band gap and magnetic moments under pressure", "method": {"name": "r²SCAN+U (U = 1.7 eV on Mn), from cells of slightly less and more volume with the shape and atoms relaxed, at 0 K", "program": "dft", "known_error": "In our tests of r²SCAN on nine mostly stiff crystals without moments, the gap's dE/d ln V was on average 1.0 eV from the measured one and its dE/dP 7 meV per GPa, though a soft crystal's error per GPa can be many times that, and those tests say nothing of a magnet's slopes."}, "notes": ["The remaining notes are on the crystal's structure and ground state.", "In our tests on oxides, the gap in r²SCAN with a U missed measured ones by 0.5 eV on average, and was about as often too wide as too narrow.", "r²SCAN+U can choose the wrong magnetic order, or give one to a crystal that really has none.", "With a U, an order of the d orbitals can distort a crystal far more than it really does."], "caution": "Some of these results are doubtful; see the notes after them.", "structure": {"cell": {"a": 7.084, "b": 7.151, "c": 8.616, "alpha": 72.28, "beta": 71.58, "gamma": 71.38}, "sites": [["Mn", "2i", 0.1134, 0.1412, 0.0357], ["Mn", "2i", 0.3671, 0.3787, 0.4613], ["P", "2i", 0.0447, 0.4657, 0.2436], ["P", "2i", 0.3196, 0.9407, 0.7129], ["P", "2i", 0.4622, 0.8392, 0.2101], ["O", "2i", 0.0374, 0.6337, 0.0823], ["O", "2i", 0.0543, 0.2589, 0.2103], ["O", "2i", 0.1384, 0.5045, 0.6102], ["O", "2i", 0.1378, 0.9696, 0.8734], ["O", "2i", 0.2444, 0.4529, 0.2817], ["O", "2i", 0.262, 0.8957, 0.1593], ["O", "2i", 0.2778, 0.1071, 0.5652], ["O", "2i", 0.3507, 0.2302, 0.9287], ["O", "2i", 0.3803, 0.7275, 0.6903], ["O", "2i", 0.4618, 0.68, 0.3745], ["O", "2i", 0.492, 0.0383, 0.2332]], "relaxed_in": "r²SCAN+U (U = 1.7 eV on Mn)", "starting_structure": "a calculated one from the Materials Project"}, "values": {"gap_slope_with_pressure_meV_per_GPa": 7.0, "gap_slope_with_log_volume_eV": -0.54, "least_direct_gap_slope_with_log_volume_eV": -0.94, "log_moment_slope_with_log_volume": 0.25, "hydrostatic_bulk_modulus_GPa": 77.2}, "ground_state": {"method": "r²SCAN+U", "program": "dft", "energy_above_hull_meV_per_atom": 40, "band_gap_eV": 0.62, "magnetic_order": "ferromagnetic"}, "notes_on_the_results": {"notes": ["With 2% less and more volume (steps of 0.02 in ln V), and the shape and atoms relaxed, in the same magnetic order, the pressure changes by +1.62 and −1.46 GPa, which is a bulk modulus of 77.2 GPa. Each 1% of volume changes a by 0.25%, b by 0.49% and c by 0.31%, and the angles too.", "The r²SCAN+U gap changes by +10 meV when squeezed and by −12 meV when stretched, so dE/d ln V is −0.54 eV and dE/dP is 7.0 meV per GPa.", "The least direct gap changes by +16 meV when squeezed and by −21 meV when stretched, so its dE/d ln V is −0.94 eV and its dE/dP is 12.2 meV per GPa.", "The integral of the spin density's size, which is 0.48 μB per atom, changes by −0.46% when squeezed and by +0.55% when stretched, so d ln m/d ln V is 0.25. The net moment doesn't change.", "A slope of under 1 eV in the volume is within the method's error, so even its sign is unsure.", "The remaining notes are on the crystal's structure and ground state.", "The crystal's relaxation began in space group C2/c with 32 atoms in the primitive cell, and didn't keep that symmetry.", "The gap depends on the magnetic order: on the k-points of the final runs in r²SCAN+U, an order with opposed spins at +5.8 meV per Mn has a gap about 0.5 eV wider than the given order's."]}, "run_times": {"this_property": ["r²SCAN+U relaxation in a fixed cell, 11 runs (64 atoms, 64 k-points, spin-polarised): from 3.6 min (5 steps) to 9.5 min (10 steps) on 16 vCPUs (AMD EPYC), summing to 74 min.", "r²SCAN+U single point, 3 runs (32 atoms, spin-polarised): from 34 s (100 k-points) to 44 s (120 k-points) on 16 vCPUs (AMD EPYC), summing to 1.9 min.", "r²SCAN+U single point with band energies, 3 runs (32 atoms, spin-polarised): from 53 s (120 k-points, bands at 54 k-points) to 64 s (120 k-points, bands at 75 k-points) on 16 vCPUs (AMD EPYC), summing to 3.0 min.", "Together these used 21 vCPU-hours."]}}